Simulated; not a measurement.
{"formula": "AuAlSe2", "space_group": "Ibam", "property": "self-trapping of a carrier as a small polaron", "of": {"carrier": "hole"}, "method": {"name": "r²SCAN+rVV10 supercell at one k-point, searched from several distortions in PBEsol, with the carrier's self-interaction avoided by taking its energy from an orbital of the distorted, neutral cell and its forces from a run with a twentieth of it", "program": "VASP 6.6.1, with our DFT code for the permittivities", "known_error": "In 34 cases in oxides and halides, of which only three were free holes, it agreed with measurement on whether a carrier traps itself."}, "notes": ["A starting distortion around a single atom was calculated for Au and Se, and for no other element.", "The values leave out spin–orbit coupling.", "The remaining notes are on the crystal's structure and ground state.", "The gap in r²SCAN+rVV10 is typically 20 to 30% too narrow, by our tests.", "With spin–orbit coupling a gap in r²SCAN+rVV10 is usually too narrow, so it needn't be nearer the real one than the gap without."], "caution": "The crystal's structure or ground state is in some doubt; see the notes after the results.", "values": {"trapping_energy_eV": 0.0}, "structure": {"cell": {"a": 6.598, "b": 9.407, "c": 6.189}, "sites": [["Au", "4c", 0, 0, 0], ["Al", "4b", 0.5, 0, 0.25], ["Se", "8j", 0.1911, 0.3551, 0]], "relaxed_in": "r²SCAN+rVV10", "starting_structure": "a guess, made by putting other elements into another crystal's structure, and relaxing or resizing it with learned potentials"}, "ground_state": {"method": "r²SCAN+rVV10", "program": "our DFT code", "energy_above_hull_meV_per_atom": 1, "magnetic_order": "none"}, "notes_on_the_results": {"notes": ["The supercell has 48 atoms, and its images lie 11.3 Å apart. In that cell, at one mean-value k-point, away from Γ, VASP relaxed five starting distortions with PBEsol, in which none bound the hole, and then the likeliest of them with r²SCAN+rVV10. In r²SCAN+rVV10, at that k-point, the undistorted cell's highest filled orbital is 78% on Au and 22% on Se, counting only what lies within spheres about the atoms.", "No self-trapped hole was found. From the likeliest starting structure it spread too far to count as localised in both functionals, even when the forces that it exerts on the atoms were artificially increased. So the trapping energy is given as 0. A large polaron, wider than the cell, isn't ruled out.", "The remaining notes are on the crystal's structure and ground state.", "Only estimates put some other structures of this formula higher, so one may still be lower. They rest partly on a stored DFT result in our DFT code's r²SCAN+D4, shifted by a fit to the scale of our DFT code's r²SCAN+rVV10, and partly on a structure that a learned potential relaxed, and DFT didn't."]}, "run_times": {"this_property": ["Our DFT code, r²SCAN single point, 2 runs (8 atoms): 5 s (48 k-points) and 9 s (192 k-points) on 4 vCPUs (AMD EPYC).", "Our DFT code, r²SCAN single point with band energies, 5 runs (8 atoms, 48 k-points): from 5 s (bands at 7 k-points) to 16 s (bands at 76 k-points) on 4 vCPUs (AMD EPYC), summing to 38 s.", "Our DFT code, r²SCAN DFPT Γ-point phonons, permittivity and Born charges with their ground state (8 atoms, 72 k-points, further k-points of its own for the field's response): 40 s on 16 vCPUs (Intel Xeon).", "pydefect, finite-size charge corrections: 3 s on 4 vCPUs (Intel Xeon)."]}}